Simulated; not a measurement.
{"formula": "UCl3·6H2O", "space_group": "P2/c", "property": "phonon spectrum", "method": {"name": "harmonic phonons by finite displacements in r²SCAN+rVV10", "program": "The DFT code for the forces and phonopy 4.13 for the interpolation, with our own scripts for the force constants and sums", "known_error": "In our tests of r²SCAN on magnetic insulators, mostly with a U, the highest optical frequency at Γ, without any longitudinal shift, was typically 1% from the measured one and at worst 35% (17 crystals), and the entropy, which lacks the spins' part, up to 22% too low (4)."}, "notes": ["The force constants are from frozen waves at 8 distinct wavevectors, on a superlattice that is at least 13 Å across.", "The LO–TO splitting is from Born charges and ε∞ found by perturbation theory with PBEsol+U, on the crystal as relaxed in PBEsol+U, with a U of 4 eV on uranium, so the longitudinal modes and the highest frequency are less sure than the rest.", "The optical frequencies at Γ are without the shift of the longitudinal modes.", "The sums over the modes are given whether or not the crystal survives to each temperature, and leave out anharmonicity, thermal expansion and the spins' part.", "The low modes, which move whole molecules or free atoms against one another, weren't tested against measurement.", "An instability between the calculated wavevectors could be missed, as could a weak one to a uniform strain.", "The Debye temperature is that of a Debye spectrum with the same mean frequency, and can lie far from the usual one, which rests on the sound waves.", "The dispersion's lines are in the reciprocal axes of the conventional cell, and run from Γ up to the wave that doubles the primitive cell. A point with * is interpolated, which is least sure for the lowest branches, and can make a real mode imaginary. At ζ = 0 the longitudinal modes have their shift for that direction. Only the lowest and the highest modes are listed, and … stands for the rest.", "Wavevectors q are in the reciprocal axes of the conventional cell.", "The vibrations are calculated without spin–orbit coupling, which can shift them with such heavy atoms.", "The remaining notes are on the crystal's structure and ground state.", "A partly filled 5f shell has several states in r²SCAN, and a calculation can end in one that is up to 0.1 eV per atom above the lowest, with another gap and another ranking of the magnetic orders.", "The ground state's moments on uranium are the spins alone, without the orbital moments that spin–orbit coupling brings. The real moments on uranium, and their order, may be quite different, or they may vanish.", "r²SCAN puts the filled 5f levels of uranium too high and the empty ones too low, so the real gap may be much wider than r²SCAN's, as it was by 1.5 to 2 eV in our tests of three dioxides.", "With spin–orbit coupling a gap in r²SCAN+rVV10 is usually too narrow, so it needn't be nearer the real one than the gap without.", "r²SCAN+rVV10 can choose the wrong magnetic order, or give one to a crystal that really has none."], "caution": "Some of these results are doubtful; see the notes after them.", "values": {"has_imaginary_modes": null, "highest_frequency_cm-1": 3623, "optical_frequencies_at_gamma_cm-1": [35, 38, 52, 56, 71, 79, 83, 85, 90, 92, 92, 95, 99, 101, 103, 106, 109, 124, 125, 132, 134, 134, 138, 138, 144, 147, 155, 156, 163, 176, 177, 177, 184, 184, 191, 197, 202, 203, 206, 211, 215, 224, 226, 230, 231, 302, 304, 319, 323, 326, 330, 335, 337, 347, 354, 359, 374, 426, 428, 433, 454, 461, 471, 472, 476, 486, 510, 511, 525, 526, 532, 534, 550, 568, 569, 589, 600, 602, 608, 610, 616, 619, 622, 628, 639, 640, 648, 666, 668, 668, 679, 686, 701, 1617, 1621, 1625, 1629, 1629, 1636, 1642, 1643, 1645, 1647, 1648, 1662, 3390, 3391, 3393, 3397, 3424, 3426, 3430, 3431, 3466, 3471, 3472, 3490, 3492, 3492, 3497, 3499, 3503, 3512, 3528, 3536, 3555, 3557, 3608, 3608], "highest_longitudinal_frequency_at_gamma_cm-1": 3623, "frequencies_at_zone_boundary_cm-1": {"q = (0, 0, 1/2)": [21, 21, 29, 29, 52, 52, 69, 69, 75, 75, 80, 80, 94, 94, 98, 98, 101, 101, 106, 106, 127, 127, 136, 136, 138, 138, 145, 145, 147, 147, 161, 161, 175, 175, 184, 184, 194, 194, 197, 197, 208, 208, 213, 213, 224, 224, 230, 230, 305, 305, 324, 324, 325, 325, 337, 337, 347, 347, 369, 369, 428, 428, 445, 445, 464, 464, 480, 480, 494, 494, 526, 526, 531, 531, 551, 551, 578, 578, 588, 588, 604, 604, 614, 614, 624, 624, 633, 633, 640, 640, 671, 671, 679, 679, 691, 691, 1620, 1620, 1626, 1626, 1637, 1637, 1640, 1640, 1645, 1645, 1657, 1657, 3392, 3392, 3396, 3396, 3428, 3428, 3431, 3431, 3469, 3469, 3490, 3490, 3495, 3495, 3500, 3500, 3516, 3516, 3532, 3532, 3559, 3559, 3608, 3608], "q = (1/2, 0, 0)": [31, 32, 37, 40, 50, 56, 61, 69, 73, 76, 84, 86, 88, 90, 98, 100, 100, 104, 106, 115, 120, 128, 132, 133, 137, 138, 142, 144, 146, 148, 164, 170, 171, 172, 177, 188, 191, 193, 193, 193, 207, 207, 212, 215, 224, 229, 230, 234, 307, 313, 320, 324, 327, 328, 330, 335, 349, 350, 368, 374, 424, 430, 430, 447, 461, 463, 491, 494, 495, 503, 513, 527, 528, 530, 536, 562, 564, 576, 593, 600, 603, 609, 611, 612, 613, 617, 634, 643, 645, 654, 660, 665, 676, 677, 678, 696, 1614, 1626, 1628, 1629, 1629, 1634, 1639, 1644, 1645, 1651, 1655, 1656, 3391, 3392, 3393, 3396, 3427, 3427, 3428, 3445, 3469, 3471, 3474, 3475, 3490, 3492, 3504, 3507, 3525, 3528, 3530, 3535, 3556, 3570, 3608, 3608], "q = (1/2, 0, 1/2)": [32, 32, 36, 36, 56, 56, 59, 59, 74, 74, 87, 87, 91, 91, 94, 94, 112, 112, 114, 114, 122, 122, 134, 134, 138, 138, 139, 139, 144, 144, 169, 169, 172, 172, 184, 184, 190, 190, 192, 192, 204, 204, 214, 214, 227, 227, 234, 234, 308, 308, 321, 321, 324, 324, 341, 341, 346, 346, 370, 370, 423, 423, 447, 447, 454, 454, 492, 492, 503, 503, 512, 512, 529, 529, 561, 561, 567, 567, 592, 592, 604, 604, 610, 610, 625, 625, 634, 634, 644, 644, 662, 662, 676, 676, 691, 691, 1619, 1619, 1628, 1628, 1635, 1635, 1637, 1637, 1648, 1648, 1658, 1658, 3391, 3391, 3395, 3395, 3427, 3427, 3438, 3438, 3470, 3470, 3474, 3474, 3491, 3491, 3505, 3505, 3526, 3526, 3535, 3535, 3563, 3563, 3608, 3608], "q = (0, 1/2, 0)": [34, 36, 39, 42, 56, 61, 65, 69, 71, 78, 80, 84, 87, 93, 96, 97, 102, 104, 105, 110, 126, 127, 131, 136, 140, 140, 140, 147, 148, 157, 158, 161, 175, 176, 177, 180, 186, 190, 194, 202, 209, 212, 213, 215, 222, 225, 230, 239, 304, 304, 316, 325, 326, 328, 333, 336, 348, 350, 359, 373, 411, 424, 441, 443, 458, 467, 474, 478, 479, 507, 522, 522, 530, 554, 568, 570, 571, 575, 580, 590, 598, 616, 617, 622, 628, 630, 634, 639, 642, 651, 652, 659, 664, 670, 684, 698, 1623, 1623, 1625, 1627, 1627, 1636, 1636, 1644, 1648, 1650, 1657, 1658, 3391, 3393, 3395, 3419, 3427, 3428, 3428, 3434, 3465, 3472, 3473, 3490, 3491, 3497, 3498, 3500, 3505, 3510, 3530, 3535, 3555, 3556, 3613, 3619], "q = (1/2, 1/2, 1/2)": [37, 37, 43, 43, 59, 59, 65, 65, 73, 73, 81, 81, 86, 86, 92, 92, 105, 105, 106, 106, 126, 126, 130, 130, 140, 140, 147, 147, 153, 153, 160, 160, 175, 175, 184, 184, 191, 191, 198, 198, 205, 205, 212, 212, 224, 224, 234, 234, 310, 310, 319, 319, 325, 325, 340, 340, 345, 345, 367, 367, 413, 413, 444, 444, 459, 459, 489, 489, 492, 492, 528, 528, 545, 545, 557, 557, 570, 570, 594, 594, 606, 606, 622, 622, 623, 623, 637, 637, 643, 643, 654, 654, 666, 666, 690, 690, 1621, 1621, 1627, 1627, 1635, 1635, 1636, 1636, 1653, 1653, 1656, 1656, 3392, 3392, 3399, 3399, 3426, 3426, 3438, 3438, 3468, 3468, 3482, 3482, 3496, 3496, 3500, 3500, 3508, 3508, 3530, 3530, 3559, 3559, 3613, 3613], "q = (0, 1/2, 1/2)": [40, 40, 44, 44, 63, 63, 65, 65, 76, 76, 81, 81, 89, 89, 92, 92, 100, 100, 109, 109, 124, 124, 134, 134, 138, 138, 144, 144, 158, 158, 160, 160, 175, 175, 179, 179, 190, 190, 197, 197, 208, 208, 212, 212, 222, 222, 237, 237, 304, 304, 320, 320, 326, 326, 338, 338, 344, 344, 368, 368, 420, 420, 448, 448, 450, 450, 472, 472, 503, 503, 529, 529, 548, 548, 554, 554, 578, 578, 583, 583, 609, 609, 614, 614, 624, 624, 637, 637, 652, 652, 662, 662, 668, 668, 688, 688, 1621, 1621, 1625, 1625, 1635, 1635, 1640, 1640, 1649, 1649, 1657, 1657, 3392, 3392, 3402, 3402, 3426, 3426, 3434, 3434, 3469, 3469, 3488, 3488, 3492, 3492, 3497, 3497, 3509, 3509, 3532, 3532, 3556, 3556, 3615, 3615], "q = (1/2, 1/2, 0)": [43, 46, 47, 50, 52, 53, 59, 69, 69, 71, 83, 84, 88, 89, 94, 96, 100, 105, 106, 114, 116, 117, 127, 134, 134, 140, 144, 156, 156, 157, 161, 163, 173, 179, 180, 182, 192, 193, 195, 199, 203, 206, 208, 215, 218, 227, 235, 238, 310, 310, 319, 322, 328, 330, 332, 336, 344, 349, 359, 377, 413, 423, 432, 437, 459, 470, 472, 483, 490, 515, 528, 528, 535, 535, 553, 562, 570, 581, 592, 600, 605, 614, 616, 619, 622, 623, 631, 636, 648, 652, 655, 658, 668, 672, 672, 694, 1619, 1620, 1627, 1628, 1631, 1637, 1637, 1643, 1647, 1651, 1655, 1659, 3394, 3394, 3396, 3398, 3425, 3427, 3427, 3450, 3466, 3469, 3474, 3488, 3495, 3501, 3501, 3502, 3507, 3510, 3528, 3532, 3556, 3563, 3612, 3613]}, "dispersion_cm-1": {"(ζ, 0, 0)": {"ζ = 0": [0, 0, 0, 35, 38, 52, 57, 71, 79, 83, 85, 90, 92, 93, 99, 99, 101, "…", 3536, 3557, 3578, 3608, 3608], "ζ = 1/4*": [22, 23, 36, 42, 47, 54, 58, 68, 69, 82, 83, 87, 90, 94, 95, "…", 3535, 3556, 3574, 3608, 3608], "ζ = 1/2": [31, 33, 37, 40, 50, 56, 61, 69, 73, 76, 84, 86, 88, 90, 98, "…", 3535, 3556, 3570, 3608, 3608]}, "(0, ζ, 0)": {"ζ = 0": [0, 0, 0, 35, 38, 52, 56, 71, 79, 84, 85, 92, 92, 93, 95, 101, 103, "…", 3540, 3555, 3557, 3608, 3623], "ζ = 1/4*": [17, 24, 40, 42, 47, 50, 61, 74, 74, 76, 79, 90, 93, 94, 96, "…", 3537, 3555, 3556, 3610, 3621], "ζ = 1/2": [34, 36, 39, 42, 55, 61, 65, 69, 71, 78, 80, 84, 87, 93, 96, "…", 3535, 3555, 3556, 3613, 3619]}, "(0, 0, ζ)": {"ζ = 0": [0, 0, 0, 35, 38, 52, 57, 71, 79, 83, 85, 90, 92, 94, 96, 99, 101, "…", 3536, 3557, 3564, 3608, 3608], "ζ = 1/4*": [12, 14, 25, 37, 37, 51, 60, 72, 79, 81, 82, 86, 93, 94, 96, "…", 3534, 3557, 3562, 3608, 3608], "ζ = 1/2": [21, 21, 29, 29, 52, 52, 69, 69, 75, 75, 80, 80, 94, 94, 97, 97, 101, 101, 106, 106, 127, 127, 136, 136, 138, 138, 145, 145, 147, 147, "…", 3500, 3500, 3516, 3516, 3532, 3532, 3559, 3559, 3608, 3608]}}, "density_of_states": {"bin_width_cm-1": 200, "percent_of_modes": [30, 15, 15, 12, 0, 0, 0, 0, 9, 0, 0, 0, 0, 0, 0, 0, 3, 14, 2]}, "mean_frequency_cm-1": 1017, "mean_frequency_by_element_cm-1": {"U": 89, "O": 386, "H": 1629, "Cl": 136}, "debye_temperature_of_the_mean_frequency_K": 1950, "widest_gap_cm-1": 1728, "branch_groups": [{"branches": 48, "range_cm-1": [0, 240], "kinetic_energy_percent": {"O": 46, "Cl": 36, "U": 12}}, {"branches": 12, "range_cm-1": [302, 377], "kinetic_energy_percent": {"O": 82, "H": 11}}, {"branches": 36, "range_cm-1": [411, 701], "kinetic_energy_percent": {"H": 94}}, {"branches": 12, "range_cm-1": [1614, 1662], "kinetic_energy_percent": {"H": 93}}, {"branches": 8, "range_cm-1": [3390, 3450], "kinetic_energy_percent": {"H": 95}}, {"branches": 12, "range_cm-1": [3465, 3543], "kinetic_energy_percent": {"H": 94}}, {"branches": 2, "range_cm-1": [3555, 3579], "kinetic_energy_percent": {"H": 94}}, {"branches": 2, "range_cm-1": [3608, 3623], "kinetic_energy_percent": {"H": 94}}], "zero_point_energy_meV_per_atom": 189.1, "vibrational_free_energy_meV_per_atom": {"50 K": 189, "100 K": 187, "200 K": 177, "298 K": 162, "600 K": 88, "1000 K": -53}, "vibrational_entropy_J_per_K_mol_atoms": {"50 K": 2.1, "100 K": 5.8, "200 K": 12.4, "298 K": 17.6, "600 K": 28.9, "1000 K": 38.5}, "isochoric_heat_capacity_J_per_K_mol_atoms": {"50 K": 3.6, "100 K": 7.2, "200 K": 11.8, "298 K": 14.4, "600 K": 17.7, "1000 K": 19.9}, "isochoric_specific_heat_at_298_K_J_per_g_K": 0.699, "mean_on_site_force_constant_N_per_m": {"U": 224, "O": 558, "H": 261, "Cl": 49}, "rms_displacement_along_one_axis_at_298_K_Å": null, "rms_displacement_along_one_axis_at_0_K_Å": null, "rms_displacement_by_axis_at_298_K_Å": null}, "structure": {"cell": {"a": 7.989, "b": 6.53, "c": 12.103, "beta": 127.49}, "sites": [["U", "2e", 0, 0.1484, 0.25], ["O", "4g", 0.0592, 0.4264, 0.1396], ["O", "4g", 0.2715, 0.0455, 0.2187], ["O", "4g", 0.3391, 0.3052, 0.4438], ["H", "4g", 0.0271, 0.4488, 0.8918], ["H", "4g", 0.2004, 0.4723, 0.1755], ["H", "4g", 0.2594, 0.091, 0.1369], ["H", "4g", 0.337, 0.0893, 0.7413], ["H", "4g", 0.378, 0.3442, 0.5347], ["H", "4g", 0.4719, 0.2634, 0.4626], ["Cl", "2f", 0.5, 0.62, 0.25], ["Cl", "4g", 0.2094, 0.1804, 0.9479]], "relaxed_in": "r²SCAN+rVV10", "starting_structure": "a calculated one from the Materials Project"}, "ground_state": {"method": "r²SCAN+rVV10", "program": "dft", "energy_above_hull_meV_per_atom": 3, "magnetic_order": "ferromagnetic", "kind_of_order_is_decided_in_this_method": false}, "notes_on_the_results": {"notes": ["The zone's boundary is listed only where a wave doubles the cell. The softest mode there has 56% of its kinetic energy on U, 22% on Cl and 20% on O, and moves the atoms mostly along b.", "A mode at Γ or on the zone's boundary is too soft, beside the calculation's noise, to be sure of its frequency or that it's real, so the displacements are unsettled and may be far off, and the sums at 50 to 200 K are less sure than the rest.", "The forces are those of its calculated ferromagnetic order at 0 K.", "The remaining notes are on the crystal's structure and ground state.", "The magnetic order is undecided, since the lowest states are too close to rank with confidence."]}, "run_times": {"this_property": ["r²SCAN+rVV10 single point, 300 runs (spin-polarised): from 3.0 min (44 atoms, 64 k-points) to 64 min (88 atoms, 32 k-points) on 16 vCPUs (Intel Xeon), summing to 136 h.", "r²SCAN+rVV10 single point (88 atoms, 32 k-points, spin-polarised): 22 min on 32 vCPUs (Intel Xeon).", "r²SCAN+rVV10 single point, with its SCF unconverged, 8 runs (88 atoms, 32 k-points, spin-polarised): 46 to 77 min each on 16 vCPUs (Intel Xeon), summing to 7.8 h.", "PBEsol+U single point, 2 runs (44 atoms, 24 k-points, spin-polarised): 27 to 43 s each on 16 vCPUs (Intel Xeon).", "PBEsol+U search for the lowest filling of the orbitals (44 atoms, 8 k-points, spin-polarised, light settings): 2.9 min on 4 vCPUs (Intel Xeon).", "PBEsol+U relaxation, 2 runs (44 atoms, spin-polarised): 1.7 min (72 k-points, 2 steps) and 3.1 min (24 k-points, 12 steps) on 16 vCPUs (Intel Xeon).", "PBEsol+U single point with band energies, 2 runs (44 atoms, 72 k-points, spin-polarised): 52 s (bands at 21 k-points) and 97 s (bands at 71 k-points) on 16 vCPUs (Intel Xeon).", "PBEsol+U DFPT permittivity and Born charges with their ground state (44 atoms, 36 k-points, 144-point k-mesh for the field's response in a reduced basis, spin-polarised): 7.0 min on 16 vCPUs (Intel Xeon).", "phonopy, phonon spectrum and thermal properties from given force constants (44 atoms): 32 s on 4 vCPUs (Intel Xeon).", "phonopy, phonon density of states from given force constants (44 atoms): 4 s on 4 vCPUs (Intel Xeon).", "phonopy, phonon dispersion from given force constants (44 atoms): 2 s on 4 vCPUs (Intel Xeon).", "Together these used 2310 vCPU-hours."]}}